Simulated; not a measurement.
{"formula": "FeRuRh3", "space_group": "P2_1/m", "property": "plasma frequency and Fermi velocity", "method": {"name": "r²SCAN", "program": "The DFT code and BoltzTraP2 26.3.1", "known_error": "In our tests on 28 metals, its plasma frequencies missed the measured ones by 13% in the median and were mostly too high, most of all in the magnets Fe and FeSn, at 1.7 and 2.6 times the measured."}, "notes": ["BoltzTraP2 interpolated the bands from 4392 irreducible k-points. The sums over the Fermi surface are at 300 K, without spin–orbit coupling. The plasma frequency is Drude's, unscreened. All electrons are taken to have one mean free path λ, which isn't calculated. Correlations that make electrons heavier are left out.", "These are the figures of the magnetic order that is given, and can change much with that order.", "The remaining notes are on the crystal's structure and ground state.", "r²SCAN puts the magnetic metals Cr, Fe and Co too low in energy beside many of their compounds, so one that has been made can seem unstable, most of all where that element is among its competing phases.", "r²SCAN can give a metal moments that are too large, or that the real one lacks, and can choose the wrong order."], "values": {"plasma_frequency_eV": 3.21, "rms_fermi_velocity_1e5_m_per_s": 2.41, "resistivity_times_mean_free_path_1e-16_ohm_m2": 12.7, "lowest_plasma_frequency_eV": 2.74, "highest_plasma_frequency_eV": 3.47, "resistivity_times_mean_free_path_along_best_axis_1e-16_ohm_m2": 10.6, "resistivity_times_mean_free_path_along_worst_axis_1e-16_ohm_m2": 17.2}, "structure": {"cell": {"a": 5.944, "b": 3.777, "c": 5.994, "beta": 90.03}, "sites": [["Fe", "2e", 0.2517, 0.25, 0.2503], ["Ru", "2e", 0.8582, 0.25, 0.0524], ["Rh", "2e", 0.048, 0.25, 0.6536], ["Rh", "2e", 0.4529, 0.25, 0.8537], ["Rh", "2e", 0.6482, 0.25, 0.4474]], "relaxed_in": "r²SCAN", "starting_structure": "a calculated one from the Alexandria database"}, "ground_state": {"method": "r²SCAN", "program": "dft", "energy_above_hull_meV_per_atom": 77, "magnetic_order": "antiferromagnetic"}, "notes_on_the_results": {"notes": ["The plasma frequency is 3.47 eV along b, 3.37 at 18° from [101] and 2.74 at 19° from [10−1], with a root mean square of 3.21. On their own k-mesh, these sums have 0.91 states per eV and atom at the Fermi level.", "The resistivity times λ is 10.6 × 10⁻¹⁶ Ω m² along b, 12.0 at 15° from [101] and 17.2 at 15° from [10−1], with a harmonic mean of 12.7."]}, "run_times": {"this_property": ["r²SCAN single point with band energies, 35 runs (20 atoms, 330 k-points, spin-polarised): from 80 s (bands at 82 k-points) to 3.6 min (bands at 275 k-points) on 16 vCPUs, summing to 80 min.", "BoltzTraP2, band interpolation and Boltzmann transport, 4 runs (20 atoms, 32 bands): from 6 s (82 irreducible k-points) to 16 s (1,525 irreducible k-points) on 4 vCPUs (Intel Xeon), summing to 38 s.", "BoltzTraP2, band interpolation and Boltzmann transport (20 atoms, 32 bands, 4,392 irreducible k-points): 56 s on 32 vCPUs (Intel Xeon).", "Together these used 22 vCPU-hours."]}}